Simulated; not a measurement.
{"formula": "LiInGeO4", "space_group": "Pnma", "property": "Bader charges", "method": {"name": "r²SCAN, with Bader's analysis of the density", "program": "our DFT code", "known_error": "In our tests on over 100 crystals, our DFT code's and VASP's mean charges of an element differed by 0.01 e in the median, and by about 0.3 e at most, in perchlorates, where our DFT code's match a calculation with all the electrons."}, "notes": ["A Bader charge is not an oxidation state: in a salt it's usually smaller, and in an alloy it also counts how the atoms share the space.", "Our own script averages the atoms' charges, and gives any maximum of the density on a bond between two like atoms of a non-metal or metalloid to those atoms.", "The remaining notes are on the crystal's structure and ground state.", "The gap in r²SCAN is typically 20 to 30% too narrow, by our tests."], "values": {"mean_charges_e": {"Li": 0.91, "In": 2.02, "Ge": 2.4, "O": -1.33}, "mean_basin_volumes_Å3": {"Li": 3.2, "In": 11.8, "Ge": 7.9, "O": 14.7}}, "structure": {"cell": {"a": 10.738, "b": 6.088, "c": 4.999}, "sites": [["Li", "4a", 0, 0, 0], ["In", "4c", 0.2282, 0.25, 0.4912], ["Ge", "4c", 0.4135, 0.25, 0.9395], ["O", "4c", 0.0599, 0.25, 0.712], ["O", "4c", 0.4064, 0.25, 0.2847], ["O", "8d", 0.166, 0.5317, 0.2721]], "relaxed_in": "r²SCAN", "starting_structure": "a calculated one from the Materials Project"}, "ground_state": {"method": "r²SCAN", "program": "our DFT code", "energy_above_hull_meV_per_atom": 0, "magnetic_order": "none"}, "run_times": {"this_property": ["Our DFT code, r²SCAN single point with Bader charges (28 atoms, 120 k-points): 12 s on 16 vCPUs (AMD EPYC)."]}}